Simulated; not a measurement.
{"formula": "Sr4Zn3F14", "space_group": "P-62m", "property": "Seebeck coefficient against doping and temperature", "of": {"carriers": "electrons"}, "method": {"name": "Boltzmann equation at a constant relaxation time, on HSE06's bands with spin–orbit coupling, as our own script fitted them to its levels and r²SCAN's", "program": "The DFT code and BoltzTraP2 26.3.1"}, "notes": ["BoltzTraP2 interpolated the bands from 130 k-points that symmetry leaves distinct, and misses further points near the edges by about 1 meV.", "Each mass is that of one parabolic band with as many electrons and the same conductivity or Seebeck coefficient.", "The values without an axis are for grains of all orientations side by side.", "While one sign of carrier conducts, the coefficient depends on how the relaxation time changes with energy, and not on its length. The second set of values has scattering in proportion to the density of states, which in doped crystals missed measurements by more, nearly always falling short, and sometimes had the wrong sign.", "The highest power factor is sought among the dopings of 10¹⁷ to 10²¹ per cm³ that give the coefficient the carriers' own sign, and leave the Fermi level within 0.5 eV of the gap.", "Doping only moves the Fermi level in the static crystal's bands, which is crude at 10²¹ per cm³. Phonon drag and polarons are left out, and whether the crystal can be so doped or so heated isn't calculated.", "The remaining notes are on the crystal's structure and ground state.", "The gap of a halide in r²SCAN is typically 25 to 35% too narrow, by our tests."], "caution": "Some of these results are doubtful; see the notes after them.", "structure": {"cell": {"a": 6.763, "c": 7.115}, "sites": [["Sr", "2c", "1/3", "2/3", 0], ["Sr", "2e", 0, 0, 0.2382], ["Zn", "3g", 0.4582, 0, 0.5], ["F", "2d", "1/3", "2/3", 0.5], ["F", "3f", 0.7333, 0, 0], ["F", "3g", 0.7586, 0, 0.5], ["F", "6i", 0.3903, 0, 0.2325]], "relaxed_in": "r²SCAN", "starting_structure": "a measured one from the Crystallography Open Database"}, "values": {"net_doping_per_cm3": [1e+18, 1e+19, 1e+20, 1e+21], "seebeck_coefficient_microvolt_per_K": {"300 K": [-418, -227, -76, null], "600 K": [-508, -312, -135, null], "900 K": [-562, -364, -178, null]}, "seebeck_coefficient_with_scattering_by_density_of_states_microvolt_per_K": {"300 K": [-368, -182, -50, null], "600 K": [-460, -265, -97, null], "900 K": [-511, -315, -133, null]}, "seebeck_coefficient_by_axis_microvolt_per_K": {"a": {"300 K": [-419, -227, -76, null], "600 K": [-510, -314, -136, null], "900 K": [-564, -367, -181, null]}, "c": {"300 K": [-417, -225, -74, null], "600 K": [-506, -310, -131, null], "900 K": [-556, -359, -172, null]}}, "conductivity_over_relaxation_time_1e18_per_ohm_m_s": {"300 K": [0.05, 0.49, 4.8, null], "600 K": [0.048, 0.48, 4.7, null], "900 K": [0.047, 0.47, 4.6, null]}, "conductivity_over_relaxation_time_by_axis_1e18_per_ohm_m_s": {"a": {"300 K": [0.051, 0.51, 5.0, null], "600 K": [0.05, 0.5, 4.9, null], "900 K": [0.049, 0.49, 4.8, null]}, "c": {"300 K": [0.046, 0.46, 4.4, null], "600 K": [0.045, 0.44, 4.3, null], "900 K": [0.043, 0.42, 4.1, null]}}, "fermi_level_above_the_conduction_band_bottom_eV": {"300 K": [-0.06, 0.01, 0.13, null], "600 K": [-0.17, -0.05, 0.12, null], "900 K": [-0.31, -0.13, 0.09, null]}, "conductivity_mass_in_electron_masses": {"300 K": [0.57, 0.57, 0.59, null], "600 K": [0.58, 0.58, 0.6, null], "900 K": [0.6, 0.6, 0.61, null]}, "seebeck_mass_in_electron_masses": {"300 K": [0.56, 0.56, 0.56, null], "600 K": [0.56, 0.56, 0.57, null], "900 K": [0.57, 0.57, 0.57, null]}, "highest_power_factor_over_relaxation_time_1e10_W_per_m_K2_s": {"300 K": 3.1, "600 K": 8.6, "900 K": 15}, "doping_at_that_power_factor_per_cm3": {"300 K": 4e+19, "600 K": 1e+20, "900 K": 2e+20}, "seebeck_coefficient_at_that_power_factor_microvolt_per_K": {"300 K": -131, "600 K": -135, "900 K": -138}, "gap_of_these_bands_eV": 7.4}, "ground_state": {"method": "r²SCAN", "program": "dft", "energy_above_hull_meV_per_atom": 6, "magnetic_order": "none"}, "notes_on_the_results": {"notes": ["The bands are r²SCAN's, corrected by a fit to HSE06's own levels at 40 k-points. Near the edges the fit misses a point that is left out of it by about 2 meV, on average.", "The bands have a gap of 7.40 eV, against a gap of 5.65 eV in r²SCAN with spin–orbit coupling.", "Within 0.3 eV of their bottom, the conduction bands have minima at Γ (one valley).", "A null Seebeck coefficient at one doping is where the Fermi level would lie over 0.5 eV beyond the gap, which wasn't calculated.", "The remaining notes are on the crystal's structure and ground state.", "The crystal's relaxation began in space group Cm with 21 atoms in the primitive cell, and ended within 0.03 Å of the higher symmetry of space group P-62m."], "on_the_method": {"known_error": "In our only tests with gaps over 1 eV in r²SCAN, on three oxides and TiCoSb, whose gaps reach 2.2 eV, it fell short of all 14 measured coefficients, typically by a third."}}, "run_times": {"this_property": ["r²SCAN+SOC single point with band energies, 5 runs (21 atoms, 36 k-points): from 38 s (bands at 10 k-points) to 3.2 min (bands at 81 k-points) on 16 vCPUs (AMD EPYC), summing to 6.8 min.", "Gaussian-process model of a hybrid's correction to the bands, 3 runs: 1 to 2 s each on 4 vCPUs (AMD EPYC), summing to 5 s.", "HSE06+SOC single point with band energies, 5 runs (21 atoms, 3×3×3 k-mesh, bands at 6 k-points, light settings): 2.7 to 3.3 min each on 32 vCPUs (AMD EPYC), summing to 15 min.", "BoltzTraP2, band interpolation and Boltzmann transport (21 atoms, 34 bands, 130 irreducible k-points): 9 s on 4 vCPUs (AMD EPYC).", "BoltzTraP2, band interpolation and search for valleys (21 atoms, 34 bands, 130 irreducible k-points): 3 s on 4 vCPUs (AMD EPYC).", "Together these used 9.9 vCPU-hours."]}}